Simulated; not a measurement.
{"formula": "SrMo2Ge2C", "space_group": "P4/mmm", "property": "relaxed structure and formation energy", "method": {"name": "r²SCAN", "program": "dft", "known_error": "On alloys and other crystals with few anions or none in our tests, it missed measured formation enthalpies by 0.05 eV per atom and volumes by 1.5% on average. Its competing phases and elements may have used any of our builds. Put on one zero, their energies agreed within 0.13 meV per atom in nine of ten, but about one magnetic run in fifty ended in another state."}, "notes": ["A learned potential took the relaxation's first steps, and DFT finished it. No distortion of lower symmetry was looked for, except any that an order of spins or orbitals brings, so the crystal may be unstable against one.", "The hull is built from a list of measured and predicted phases of these elements, in the same method. Most of those were relaxed by a learned potential and then loosely by DFT, which in a few left the potential's cell as it was.", "In our tests the cohesive energies of 22 transition metals missed by 0.4 eV per atom on average, and a compound carries its elements' errors in proportion.", "The states at the Fermi level are averaged over about 0.1 eV.", "Our list of phases has no other structure of this formula, so none was compared."], "structure": {"cell": {"a": 4.224, "c": 5.798}, "sites": [["Sr", "1a", 0, 0, 0], ["Mo", "2e", 0, 0.5, 0.5], ["Ge", "2h", 0.5, 0.5, 0.2229], ["C", "1b", 0, 0, 0.5]], "relaxed_in": "r²SCAN", "before_relaxation": {"source": "a calculated one from the Alexandria database", "space_group": "P4/mmm", "cell": {"a": 4.244, "c": 5.845}, "sites": [["Sr", "1a", 0, 0, 0], ["Mo", "2e", 0, 0.5, 0.5], ["Ge", "2h", 0.5, 0.5, 0.2233], ["C", "1b", 0, 0, 0.5]]}}, "values": {"formation_energy_eV_per_atom": -0.284, "energy_above_hull_meV_per_atom": 74, "cohesive_energy_eV_per_atom": 5.02, "band_gap_eV": 0.0, "states_at_fermi_level_per_eV_per_atom": 0.43, "unenhanced_sommerfeld_coefficient_mJ_per_K2_per_mol_of_atoms": 1.01, "density_g_per_cm3": 7.01, "volume_Å3_per_atom": 17.24, "magnetic_order": "none", "dimensions_of_bonding": 3, "is_polar": false, "nearest_neighbours_Å": {"Mo–C": 2.11, "Ge–Ge": 2.59, "Sr–C": 2.9}, "neighbours": {"Sr": "2 C at 2.90 Å (180° apart), 8 Ge at 3.25 Å and 8 Mo at 3.59 Å", "Mo": "2 C at 2.11 Å (180° apart), 4 Ge at 2.65 Å, 4 Mo at 2.99 Å and 4 Sr at 3.59 Å", "Ge": "1 Ge at 2.59 Å, 4 Mo at 2.65 Å and 4 Sr at 3.25 Å [1 more Ge at 3.21 Å]", "C": "4 Mo at 2.11 Å and 2 Sr at 2.90 Å [CMo₄Sr₂ octahedron]"}, "lowest_mixture_of_other_formulas": [{"formula": "MoC", "space_group": "P-6m2", "share_of_atoms": 0.333, "formation_energy_eV_per_atom": -0.159, "structure_is_from": "the Materials Project"}, {"formula": "SrGe2", "space_group": "P-3m1", "share_of_atoms": 0.333, "formation_energy_eV_per_atom": -0.572, "structure_is_from": "the Materials Project"}, {"formula": "Mo3Ge", "space_group": "Pm-3n", "share_of_atoms": 0.222, "formation_energy_eV_per_atom": -0.155, "structure_is_from": "the Materials Project"}, {"formula": "SrGe", "space_group": "Cmcm", "share_of_atoms": 0.111, "formation_energy_eV_per_atom": -0.721, "structure_is_from": "the Materials Project"}], "energy_above_that_mixture_meV_per_atom": 74}, "notes_on_the_results": {"notes": ["The formation energy is relative to fcc Sr (ferromagnetic in r²SCAN, unlike the real metal; the moments lower that metal by about 8 meV per Sr atom), bcc Mo, diamond Ge and graphite.", "No lower state came from starting with parallel or opposed spins."]}, "run_times": {"relaxation_and_ground_state": ["The learned potential PET-MAD, first guess at the structure, which DFT may not use (6 atoms): 14 s on 4 vCPUs (AMD EPYC).", "r²SCAN single point, 12 runs: from 7 s (6 atoms, 294 k-points, light settings) to 36 s (12 atoms, 147 k-points, spin-polarised, light settings) on 4 vCPUs, summing to 3.1 min.", "r²SCAN relaxation (6 atoms, 392 k-points, 6 steps): 16 s on 4 vCPUs (Intel Xeon).", "r²SCAN single point with band energies (6 atoms, 567 k-points, bands at 207 k-points): 24 s on 4 vCPUs (Intel Xeon).", "Together these used 16 vCPU-minutes."]}}